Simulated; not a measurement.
{"formula": "Ni2CuGa", "space_group": "Pmmn", "property": "relaxed structure and formation energy", "method": {"name": "r²SCAN", "program": "dft", "known_error": "On alloys and other crystals with few anions or none in our tests, it missed measured formation enthalpies by 0.05 eV per atom and volumes by 1.5% on average. Its competing phases and elements may have used any of our builds. Put on one zero, their energies agreed within 0.13 meV per atom in nine of ten, but about one magnetic run in fifty ended in another state."}, "notes": ["A learned potential took the relaxation's first steps, and DFT finished it. No distortion of lower symmetry was looked for, except any that an order of spins or orbitals brings, so the crystal may be unstable against one.", "The hull is built from a list of measured and predicted phases of these elements, in the same method. Most of those were relaxed by a learned potential and then loosely by DFT, which in a few left the potential's cell as it was.", "In our tests the cohesive energies of 22 transition metals missed by 0.4 eV per atom on average, and a compound carries its elements' errors in proportion.", "The states at the Fermi level are averaged over about 0.1 eV.", "The formation energy is relative to ferromagnetic fcc Ni, fcc Cu and α-Ga."], "caution": "Some of these results are doubtful; see the notes after them.", "values": {"formation_energy_eV_per_atom": -0.246, "energy_above_hull_meV_per_atom": 15, "cohesive_energy_eV_per_atom": 4.26, "band_gap_eV": 0.0, "states_at_fermi_level_per_eV_per_atom": 0.42, "unenhanced_sommerfeld_coefficient_mJ_per_K2_per_mol_of_atoms": 0.99, "density_g_per_cm3": 9.19, "volume_Å3_per_atom": 11.33, "magnetic_order": "none", "dimensions_of_bonding": 3, "is_polar": false, "nearest_neighbours_Å": {"Ni–Cu": 2.46, "Ni–Ga": 2.46}, "neighbours": {"Ni": "4 Ga (1 at 2.46, 2 at 2.47 and 1 at 2.48 Å), 4 Cu (1 at 2.46, 2 at 2.47 and 1 at 2.48 Å) and 4 Ni (1 at 2.64, 1 at 2.65 and 2 at 2.67 Å) [anticuboctahedron]", "Cu": "8 Ni (2 at 2.46, 4 at 2.47 and 2 at 2.48 Å) and 4 Ga (2 at 2.65 and 2 at 2.69 Å) [anticuboctahedron]", "Ga": "8 Ni (2 at 2.46, 4 at 2.47 and 2 at 2.48 Å) and 4 Cu (2 at 2.65 and 2 at 2.69 Å) [anticuboctahedron]"}, "shortest_distances_of_other_pairs_Å": {"Cu–Cu": 3.77, "Ga–Ga": 3.77}, "lowest_mixture_of_other_formulas": [{"formula": "Ni2Ga", "space_group": "Pmma", "share_of_atoms": 0.75, "formation_energy_eV_per_atom": -0.333, "structure_is_by_analogy": true}, {"formula": "Cu", "share_of_atoms": 0.25}], "energy_above_that_mixture_meV_per_atom": 4}, "structure": {"origin_choice": 2, "cell": {"a": 4.102, "b": 5.29, "c": 4.176}, "sites": [["Ni", "4e", 0.25, 0.5004, 0.2047], ["Cu", "2a", 0.25, 0.25, 0.7077], ["Ga", "2b", 0.25, 0.75, 0.7083]], "relaxed_in": "r²SCAN", "before_relaxation": {"source": "a calculated one from the Alexandria database", "space_group": "Pmmn", "origin_choice": 2, "cell": {"a": 4.163, "b": 5.309, "c": 4.263}, "sites": [["Ni", "4e", 0.25, 0.5006, 0.195], ["Cu", "2a", 0.25, 0.25, 0.6992], ["Ga", "2b", 0.25, 0.75, 0.6993]]}}, "notes_on_the_results": {"notes": ["The crystal lies 15 meV per atom above another structure of this formula, one from our own calculations in space group I4/mmm. That structure has a formation energy of −0.260 eV per atom and 11.3 Å³ per atom, and is listed with 4 atoms in its primitive cell. On its own mesh of k-points, that structure's gap is zero in r²SCAN.", "No lower state came from starting with parallel spins."]}, "run_times": {"relaxation_and_ground_state": ["The learned potential PET-OMat, first guess at the structure, which DFT may not use (8 atoms): 7 s on 4 vCPUs (Intel Xeon).", "r²SCAN single point, 5 runs (8 atoms): from 9 s (360 k-points, light settings) to 17 s (972 k-points) on 4 vCPUs (AMD EPYC), summing to 63 s.", "r²SCAN relaxation (8 atoms, 420 k-points, 7 steps): 11 s on 16 vCPUs (AMD EPYC).", "r²SCAN single point with band energies (8 atoms, 490 k-points, bands at 390 k-points): 10 s on 16 vCPUs (AMD EPYC).", "Together these used 10 vCPU-minutes."]}}